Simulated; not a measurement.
{"formula": "ZrZnPN", "space_group": "R-3m", "property": "electric field gradients and quadrupole couplings", "method": {"name": "r²SCAN", "program": "dft", "known_error": "In our tests on 74 crystals, 83 quadrupole couplings of various elements lay typically 10% from the measured ones, and within 25% four times in five, though small ones can be far off."}, "notes": ["The gradients are for atoms at rest. Vzz is the tensor's principal value of largest size. A coupling is the size of eQVzz/h, for the isotope's tabulated quadrupole moment Q (Stone, IAEA, INDC(NDS)-0833, 2021)."], "caution": "The crystal's structure or ground state is in some doubt; see the notes after the results.", "structure": {"cell": {"a": 3.751, "c": 29.814}, "sites": [["Zr", "6c", 0, 0, 0.1243], ["Zn", "6c", 0, 0, 0.3044], ["P", "6c", 0, 0, 0.3906], ["N", "6c", 0, 0, 0.1954]], "relaxed_in": "r²SCAN", "starting_structure": "a calculated one from the Alexandria database"}, "values": {"sites": {"Zr": {"Vzz_1e21_V_per_m2": 1.21, "asymmetry": 0.0, "isotope": "91Zr", "quadrupole_coupling_size_MHz": 5.13, "highest_NQR_line_MHz": 1.54}, "Zn": {"Vzz_1e21_V_per_m2": 4.15, "asymmetry": 0.0, "isotope": "67Zn", "quadrupole_coupling_size_MHz": 12.3, "highest_NQR_line_MHz": 3.68}, "P": {"Vzz_1e21_V_per_m2": 2.52, "asymmetry": 0.0}, "N": {"Vzz_1e21_V_per_m2": -1.17, "asymmetry": 0.0, "Vzz_axis": "along c (towards a neighbouring Zr)", "isotope": "14N", "quadrupole_coupling_size_MHz": 0.577, "highest_NQR_line_MHz": 0.433}}}, "ground_state": {"method": "r²SCAN", "program": "dft", "energy_above_hull_meV_per_atom": 25, "magnetic_order": "none"}, "notes_on_the_results": {"notes": ["By Löwdin's projections, N's p orbital along the axis of Vzz holds 1.42 electrons, and the two across it 1.40 each on average. These counts move charge from anions to cations, so they compare only between sites with like neighbours, and to about 0.03 electron. In our tests an imbalance of under 0.2 electron followed the gradient poorly.", "The remaining notes are on the crystal's structure and ground state.", "In r²SCAN, a gap as narrow as this crystal's is often half the real one, or less."]}, "run_times": {"this_property": ["r²SCAN single point with electric field gradients (8 atoms, 432 k-points): 11 s on 4 vCPUs (Intel Xeon).", "r²SCAN single point (8 atoms, 432 k-points): 17 s on 4 vCPUs (Intel Xeon).", "Together these used 1.9 vCPU-minutes."]}}